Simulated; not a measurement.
{"formula": "RbBa2CrBr8", "space_group": "P2/m", "property": "magnetic ground state among collinear orders", "method": {"name": "r²SCAN+U+rVV10 (U = 1 eV on Cr)", "program": "dft", "known_error": "On oxides and halides with a U in our tests, it told rightly whether a magnet has a net moment or is an antiferromagnet in 158 of 184, missed measured ordered moments by 0.3 μB on average, and gave an order to 10 of 11 that really have none. Its competing phases and elements may have used any of our builds. Put on one zero, their energies agreed within 0.13 meV per atom in nine of ten, but about one magnetic run in fifty ended in another state."}, "notes": ["The moments are spins alone, and a site's is that within a sphere whose radius is about 0.4 of its atom's shortest bond.", "In our tests on five chlorides and bromides, the gap in r²SCAN with a U was up to 1.5 eV too narrow."], "caution": "Some of these results are doubtful; see the notes after them.", "structure": {"cell": {"a": 7.246, "b": 6.939, "c": 9.085, "beta": 113.18}, "sites": [["Rb", "1a", 0, 0, 0], ["Ba", "2n", 0.4461, 0.5, 0.7232], ["Cr", "1g", 0.5, 0, 0.5], ["Br", "2m", 0.4505, 0, 0.7637], ["Br", "2n", 0.2036, 0.5, 0.9382], ["Br", "4o", 0.2299, 0.2487, 0.3866]], "relaxed_in": "r²SCAN+U+rVV10 (U = 1 eV on Cr)", "starting_structure": "a calculated one from the Alexandria database"}, "values": {"magnetic_order": "antiferromagnetic", "kind_of_order_is_decided_in_this_method": true, "net_moment_μB_per_formula_unit": 0.0, "site_moments_μB": {"Cr": [2.91, -2.91]}, "list_of_orders": [{"order": "the ground state's order (spins opposed in all of the Cr–Cr pairs at 6.94 Å, all at 7.24 Å and all at 9.09 Å)", "energy_meV_per_magnetic_atom": -2.3}, {"order": "spins opposed in all of the Cr–Cr pairs at 6.94 Å, none at 7.24 Å and all at 9.09 Å", "energy_meV_per_magnetic_atom": -2.2}, {"order": "spins opposed in all of the Cr–Cr pairs at 6.94 Å, all at 7.24 Å and none at 9.09 Å", "energy_meV_per_magnetic_atom": -2.0}, {"order": "spins opposed in all of the Cr–Cr pairs at 6.94 Å, none at 7.24 Å and none at 9.09 Å", "energy_meV_per_magnetic_atom": -1.8}, {"order": "parallel spins", "energy_meV_per_magnetic_atom": 0}]}, "ground_state": {"method": "r²SCAN+U+rVV10", "program": "dft", "energy_above_hull_meV_per_atom": 62}, "notes_on_the_results": {"notes": ["By their coarse meshes of k-points, the list's energies can be several meV off.", "The crystal's relaxation began in space group P-1 with 12 atoms in the primitive cell, and ended within 0.03 Å of the higher symmetry of space group P2/m.", "Spins are opposed in all of the Cr–Cr pairs at 6.94 Å and in all at 7.25 Å. The spins form alternating (1 1 −1) layers, 4.8 Å apart. With its spins parallel, the net moment is 3.00 μB per formula unit, which counts the spin outside the spheres too.", "This is the lowest state found from 13 collinear starts. The list's distances and energies, per Cr, are from rougher runs with fewer k-points, on the structure relaxed from parallel spins. With the two compared states relaxed and with the full k-points, this state lies 2.3 meV per Cr below parallel spins. The list leaves out further states, from −0.5 up."]}}